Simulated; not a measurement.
{"subject": "Diffusion of one Au adatom on Co(0001) under 3% of biaxial compression", "series": ["Adatoms on Co(0001) under 3% of biaxial compression, in which the adatom changes", "Au adatoms on Co(0001), under strain, in which the biaxial strain changes"], "substrate": "The cell has Co₆₄ and one adatom, in 9.76 × 9.76 Å at 60°, and is 22.0 Å high. It was cut from the hcp crystal (a = 2.516 Å in RPBE, and r²SCAN+rVV10's c/a of 1.626), with close-packed rows along x, and its lowest 32 atoms are held. In RPBE the slab's moments of over 0.3 μB are all parallel. The clean slab was relaxed in each semilocal method, also from one random shake, which found nothing lower by over 0.02 eV. No other reconstruction was tried, whatever the real face does.", "method": {"RPBE": "Plane-wave PAW in the DFT code, with a cutoff of 420 eV (the middle of a smooth one), 3 × 3 k-points centred on Γ, Gaussian smearing of 0.15 eV extrapolated to zero, and a dipole correction. Spin is collinear, with a free moment. Each site and saddle is converged to 0.03 eV/Å on DFT's own forces, and each saddle's DFT curvature along its path is negative or nearly zero, unless a doubt says otherwise. Forces had an SCF tolerance of 1e-6 eV an atom, which is looser than the default. Each energy had the default, and the program's search for lower electronic states. In a magnetic slab that search keeps the order of the slab's moments.", "r²SCAN+rVV10": "Converged in the same way at its own lattice constant (-2.1%), with a cutoff of 510 eV. Its points began at RPBE's, and it had no search of its own for other sites or paths.", "search": "The learned potential PET-OMat-S v1.0.0, corrected to this case's 9 RPBE points, proposed the structures. From 6 unlike places it found 2 sites and traced 1 path between sites, and 4 exchanges with one surface atom, of which DFT followed the lowest if it came within about 0.6 eV of the hops. Every energy here is DFT's, but which sites a saddle joins, and the stability of each point in other directions, rest on that corrected potential. An exchange that DFT didn't follow can still end far below the adatom's lowest site.", "left_out": "The energies have no zero-point or thermal part, and no spin–orbit coupling. The cell is neutral, and the surface has no defects but those named."}, "known_errors": ["No measurement on a strained, capped, alloyed or partly covered metal was compared. Against 87 measured barriers on flat faces, mostly of metals, r²SCAN+rVV10's median error is 26% (0.08 eV), more often too high than too low, which misses our mark of 20%. Between cases that share an adatom or a substrate and differ by over 0.1 eV, it has the right order in 169 of 186 pairs, with a mean error of 47% of the mean difference. The measurements have errors too, and those of different laboratories sometimes differ severalfold. On the 67 that all three have, the median errors are 25% in r²SCAN+rVV10, 26% in PBEsol and 19% in RPBE.", "Against 26 measured adsorption energies of metal atoms, nearly all on metals, r²SCAN+rVV10's median error is 26% (0.53 eV; always guessing the measured median gives 15%), and it binds too strongly in 21. That misses our mark of 10%.", "A harder search from other starts, begun on another potential, was made for 24 random cases of this sort. It changed none of 31 barriers by over 0.03 eV, and 2 more had a value in only one of the searches. Rearranged structures are only met by chance, and it met one over 0.1 eV below the usual search's lowest in 1 of those cases. In one its lowest site was 1.6 eV (20%) higher.", "In 15 random cases on flat metals, two more layers with a finer k-mesh and more vacuum changed barriers by a mean of 0.01 eV (2% of their mean size) and at most 0.03 eV, and adsorption energies by a mean of 0.04 eV (1% or less of their mean size) and at most 0.14 eV. In 1 case the larger cell gave no barrier. In one more the two cells' lowest sites were unlike structures, 2.8 eV apart.", "In 11 random cases on flat metals, a wider cell changed barriers by a mean of 0.01 eV (3% of their mean size) and at most 0.07 eV, and adsorption energies by a mean of 0.04 eV (1% of their mean size) and at most 0.11 eV. In one more the two cells' lowest sites were unlike structures, 1.1 eV apart."], "meanings": "An adsorption energy is from the clean slab and the free atom, and is negative where the atom binds. A barrier for hopping is the highest saddle on the lowest route that was found from the adatom's lowest site to a copy of it, less that site's energy. A structure counts as rearranged, and not as a site, if an atom of the slab has left its place, or if the adatom lies over 2 Å below where it would touch the slab from above (by covalent radii).", "energies_eV": {"barrier for hopping, in the easiest direction": {"RPBE": 0.059, "r²SCAN+rVV10": 0.068}, "adsorption energy": {"RPBE": -2.509, "r²SCAN+rVV10": -3.533}}, "rates_per_second": {"about": "At 25, 100, 250 and 400 °C, for crossing one copy of that saddle from the site that its barrier counts from, by transition-state theory with no tunnelling or recrossing. Every method takes RPBE's prefactors, which treat the adatom alone, on a held slab, as a quantum harmonic oscillator. The prefactors haven't been checked against measurements, and an error of 0.1 eV in a barrier changes a rate 49-fold at 25 °C and 5.6-fold at 400 °C.", "hopping, in the easiest direction": {"prefactor": "9.1e11, 9.1e11, 9.1e11, 9.1e11 (from vibrations of 1.2, 1.2 and 3.3 THz at the site, and 1.5 and 3.3 THz across the saddle)", "RPBE": "9.1e10, 1.4e11, 2.5e11, 3.3e11", "r²SCAN+rVV10": "6.4e10, 1.1e11, 2.0e11, 2.8e11"}}, "routes_in_RPBE": {"barrier for hopping, in the easiest direction": "Routes of this height span the whole plane. On the corrected potential one of them has 2 moves, of 1.4 and 1.4 Å, and advances by (2.5, 0.0) Å."}, "sites_and_saddles_in_RPBE": {"lowest site": {"place": "an hcp hollow (above an atom of the second layer)", "nearest_neighbours_A": "3 Co at 2.59", "height_over_the_clean_slab's_outermost_atom_A": 2.19, "most_displaced_atom_of_the_slab": "Co, by 0.03 Å", "adatom's_Bader_charge_e": -0.3, "adatom's_Hirshfeld_moment_muB_along_the_top_layer's": 0.11, "change_in_the_work_function_eV": -0.31, "atoms_around_the_adatom_A": "Au 0.00 0.00 0.00; Co 0.00 1.43 -2.16; Co 1.24 -0.72 -2.16; Co -1.24 -0.72 -2.16; Co 0.00 -2.82 -2.18; Co -2.44 1.41 -2.18; Co 2.45 1.41 -2.18; Co 0.00 0.00 -4.18"}, "saddle of the hop": {"energy_over_the_lowest_site_eV": 0.059, "place": "a bridge", "nearest_neighbours_A": "2 Co at 2.54, 1 Co at 2.95, 1 Co at 3.01", "height_over_the_clean_slab's_outermost_atom_A": 2.18, "most_displaced_atom_of_the_slab": "Co, by 0.07 Å", "adatom's_Bader_charge_e": -0.3, "adatom's_Hirshfeld_moment_muB_along_the_top_layer's": 0.09, "change_in_the_work_function_eV": -0.3, "adatom's_rough_share_of_the_motion_along_the_path": 0.97, "atoms_around_the_adatom_A": "Au 0.00 0.00 0.00; Co -0.59 -1.11 -2.21; Co 0.67 1.07 -2.20; Co -1.77 1.02 -2.12; Co 1.86 -1.07 -2.12; Co -3.02 -1.08 -2.19; Co -0.57 3.16 -2.19; Co 0.65 -3.20 -2.19; Co 3.10 1.04 -2.19"}, "other site 1": {"energy_over_the_lowest_site_eV": 0.019, "place": "an fcc hollow (above no atom of the second layer)", "nearest_neighbours_A": "3 Co at 2.60", "height_over_the_clean_slab's_outermost_atom_A": 2.2, "most_displaced_atom_of_the_slab": "Co, by 0.03 Å", "adatom's_Bader_charge_e": -0.3, "adatom's_Hirshfeld_moment_muB_along_the_top_layer's": 0.09, "change_in_the_work_function_eV": -0.31, "atoms_around_the_adatom_A": "Au 0.00 0.00 0.00; Co 1.22 0.72 -2.18; Co -0.01 -1.42 -2.17; Co -1.25 0.72 -2.17; Co 2.43 -1.41 -2.18; Co -0.01 2.82 -2.19; Co -2.46 -1.41 -2.19"}}, "clean_surface": {"work_function_eV": {"RPBE": 4.9, "r²SCAN+rVV10": 5.22}, "top_layer's_d_band_centre_from_the_Fermi_level_eV": {"RPBE": {"Co": -1.43}}, "largest_Hirshfeld_moment_of_an_atom_muB": {"RPBE": 1.69, "r²SCAN+rVV10": 1.81}}, "free_atom": {"moment_muB": {"RPBE": 1.0, "r²SCAN+rVV10": 1.0}}, "run_times": ["r²SCAN+rVV10 relaxation of a bulk metal in the DFT code (2 atoms): 14 s on 8 vCPUs (AMD EPYC).", "r²SCAN+rVV10 relaxation of a clean slab (64 atoms): 282 s on 16 vCPUs (AMD EPYC).", "RPBE relaxation of a bulk metal in the DFT code (2 atoms): 13 s on 8 vCPUs (AMD EPYC).", "RPBE relaxation of a clean slab, 2 runs (64 atoms): 45 to 402 s each on 16 vCPUs (Intel Xeon, Intel Xeon 6975P-C).", "search for sites and paths on the learned potential PET-OMat-S v1.0.0 (65 atoms): 74 s on 8 vCPUs (Intel Xeon).", "RPBE single points that steer the search in the DFT code, 3 runs (65 atoms): 11 to 16 s each on one H100.", "search for sites and paths on the learned potential PET-OMat-S v1.0.0, corrected to the DFT points so far, 2 runs (65 atoms): 78 to 159 s each on 8 vCPUs (AMD EPYC, Intel Xeon).", "RPBE points that settle a minimum, and its search for lower states, in the DFT code, 2 runs (65 atoms): 25 to 28 s each on one H100.", "RPBE points that settle a saddle, and its search for lower states, in the DFT code (65 atoms): 30 s on one H100.", "RPBE single point of a clean slab, with the search for lower states, in the DFT code (64 atoms): 152 s on 16 vCPUs (AMD EPYC).", "RPBE states of a free atom in the DFT code (1 atoms): 9 s on 8 vCPUs (AMD EPYC).", "RPBE single points for the adatom's vibrations in the DFT code, 2 runs (65 atoms): 22 s each on one H100.", "r²SCAN+rVV10 single point of a clean slab, with the search for lower states, in the DFT code (64 atoms): 862 s on 16 vCPUs (Intel Xeon).", "r²SCAN+rVV10 states of a free atom in the DFT code (1 atoms): 33 s on 8 vCPUs (AMD EPYC).", "r²SCAN+rVV10 points that settle a minimum, and its search for lower states, in the DFT code, 2 runs (65 atoms): 31 to 39 s each on one H100.", "r²SCAN+rVV10 points that settle a saddle, and its search for lower states, in the DFT code (65 atoms): 37 s on one H100."]}